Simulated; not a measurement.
{"formula": "YRh2Ge", "space_group": "P6_3/mmc", "property": "Bader charges", "method": {"name": "r²SCAN, with Bader's analysis of the density", "program": "our DFT code", "known_error": "In our tests on over 100 crystals, our DFT code's and VASP's mean charges of an element differed by 0.01 e in the median, and by about 0.3 e at most, in perchlorates, where our DFT code's match a calculation with all the electrons."}, "notes": ["Sites are numbered by element in the order of the structure's list, and are given only where an element's atoms differ by 0.05 e or more.", "A Bader charge is not an oxidation state: in a salt it's usually smaller, and in an alloy it also counts how the atoms share the space.", "Our own script averages the atoms' charges, and gives any maximum of the density on a bond between two like atoms of a non-metal or metalloid to those atoms.", "Electrons between the atoms, as in an electride, count as an atom's unless the density has a maximum there."], "values": {"mean_charges_e": {"Y": 1.7, "Rh": -0.87, "Ge": 0.05}, "charges_of_unlike_sites_e": {"Y1": 1.76, "Y2": 1.67, "Ge1": -0.16, "Ge2": 0.17, "Ge3": 0.13}, "mean_basin_volumes_Å3": {"Y": 15.0, "Rh": 19.3, "Ge": 14.9}}, "structure": {"cell": {"a": 5.535, "c": 15.506}, "sites": [["Y", "2c", "1/3", "2/3", 0.25], ["Y", "4f", "1/3", "2/3", 0.038], ["Rh", "12k", 0.1676, 0.3352, 0.6283], ["Ge", "2a", 0, 0, 0], ["Ge", "2b", 0, 0, 0.25], ["Ge", "2d", "1/3", "2/3", 0.75]], "relaxed_in": "r²SCAN", "starting_structure": "a calculated one from the Materials Project"}, "ground_state": {"method": "r²SCAN", "program": "our DFT code", "energy_above_hull_meV_per_atom": 0, "magnetic_order": "none"}, "run_times": {"this_property": ["Our DFT code, r²SCAN single point with Bader charges (24 atoms, 324 k-points): 44 s on 16 vCPUs (Intel Xeon)."]}}